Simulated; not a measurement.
{"formula": "C14H20N2NiO8S2", "space_group": "P-1", "property": "orbital make-up of the electronic states", "method": {"name": "r²SCAN+rVV10, with Löwdin's projections of the states", "program": "our DFT code", "known_error": "In our tests on 61 crystals, our DFT code and VASP agreed within 0.05 eV on a centre and 1 point on a share nine times in ten, but another choice of orbitals often changes a share by 10 to 60% of itself, and typically moves a centre by 0.1 eV, or by 0.3 for an early metal's d and 0.7 for a metal's p."}, "notes": ["Our DFT code projects the states on free atoms' orbitals, made orthogonal by Löwdin's method, and our own script averages over energy, so counts and shares are approximate.", "A shell's centre is the mean energy of the middle 80% of its filled states, over all its element's atoms, and its marks are the means around their 10% and 90% points. Its count includes its share of the bonds, so a formally empty shell has one too.", "Energies are from the valence-band top, and states are counted down to −12 eV. A shell may have gaps between its marks, so its centre is a mean and needn't be a level. Weight in a distant band can pull a mark far out, and the centre too.", "The shares of the highest filled and the lowest empty state are means over any states that are degenerate with them. Those within 0.3 eV can differ, since a flatter band nearby can outweigh that state.", "The rest of the states lies in shells that aren't named, such as most elements' outer s, or in no orbital, as between the atoms. Most metals' empty p shells aren't projected on, so their neighbours' counts and shares take in part of that weight.", "The remaining notes are on the crystal's structure and ground state.", "Without a U, the gap in r²SCAN+rVV10 of a compound with moments on an open d shell can be several times too narrow.", "r²SCAN+rVV10 can choose the wrong magnetic order, or give one to a crystal that really has none."], "caution": "Some of these results are doubtful; see the notes after them.", "structure": {"cell": {"a": 6.234, "b": 6.768, "c": 11.776, "alpha": 93.06, "beta": 103.23, "gamma": 115.95}, "sites": [["N", "2i", 0.2147, 0.1223, 0.1709], ["H", "2i", 0.0865, 0.9768, 0.7613], ["H", "2i", 0.0764, 0.6861, 0.9123], ["H", "2i", 0.1204, 0.342, 0.8946], ["H", "2i", 0.162, 0.1336, 0.4481], ["H", "2i", 0.183, 0.643, 0.6767], ["H", "2i", 0.2815, 0.7932, 0.0349], ["H", "2i", 0.3457, 0.2888, 0.9071], ["H", "2i", 0.3909, 0.0878, 0.6235], ["H", "2i", 0.4223, 0.3618, 0.634], ["H", "2i", 0.4612, 0.7645, 0.8794], ["Ni", "1a", 0, 0, 0], ["C", "2i", 0.1149, 0.0972, 0.2619], ["C", "2i", 0.255, 0.1587, 0.3792], ["C", "2i", 0.3188, 0.6794, 0.2273], ["C", "2i", 0.3822, 0.7174, 0.6903], ["C", "2i", 0.4754, 0.7353, 0.3563], ["C", "2i", 0.463, 0.217, 0.1957], ["C", "2i", 0.4862, 0.749, 0.5949], ["O", "2i", 0.0861, 0.5725, 0.2035], ["O", "2i", 0.1906, 0.8292, 0.9647], ["O", "2i", 0.2258, 0.2923, 0.9472], ["O", "2i", 0.4419, 0.7501, 0.1544], ["S", "2i", 0.2788, 0.6715, 0.454]], "relaxed_in": "r²SCAN+rVV10", "starting_structure": "a measured one from the Crystallography Open Database"}, "values": {"filled_shells": {"N 2p": {"electrons_per_atom": 3.6, "centre_eV": -5.22, "lower_mark_eV": -10.4, "upper_mark_eV": -1.8}, "H 1s": {"electrons_per_atom": 0.5, "centre_eV": -6.93, "lower_mark_eV": -9.8, "upper_mark_eV": -3.8}, "Ni 3d": {"electrons_per_atom": 8.3, "centre_eV": -1.44, "lower_mark_eV": -4.6, "upper_mark_eV": -0.4}, "C 2p": {"electrons_per_atom": 2.6, "centre_eV": -5.78, "lower_mark_eV": -9.7, "upper_mark_eV": -2.1}, "O 2p": {"electrons_per_atom": 4.9, "centre_eV": -4.39, "lower_mark_eV": -8.4, "upper_mark_eV": -1.6}, "S 3p": {"electrons_per_atom": 3.8, "centre_eV": -3.32, "lower_mark_eV": -7.1, "upper_mark_eV": -0.7}}, "shares_within_0.3_eV_of_the_valence_band_top_percent": {"Ni 3d": 44, "N 2p": 22, "O 2p": 15, "C 2p": 5, "H 1s": 2, "S 3p": 2, "the rest": 9}, "shares_within_0.3_eV_of_the_conduction_band_bottom_percent": {"C 2p": 63, "N 2p": 20, "S 3p": 6, "H 1s": 2, "Ni 3d": 1, "O 2p": 1, "the rest": 7}, "shares_of_the_highest_filled_state_percent": {"Ni 3d": 43, "N 2p": 23, "O 2p": 17, "C 2p": 5, "H 1s": 2, "the rest": 10}, "shares_of_the_lowest_empty_state_percent": {"C 2p": 63, "N 2p": 19, "S 3p": 8, "H 1s": 1, "the rest": 9}, "other_spins_edge_below_the_valence_band_top_eV": 0.28, "other_spins_edge_above_the_conduction_band_bottom_eV": 0.01, "top_and_bottom_have_opposite_spins": false}, "ground_state": {"method": "r²SCAN+rVV10", "program": "our DFT code", "energy_above_hull_meV_per_atom": 162, "magnetic_order": "ferromagnetic", "kind_of_order_is_decided_in_this_method": false}, "notes_on_the_results": {"notes": ["What a shell has below the lowest energy that is counted, as in the 2s bands of N, O and F, is left out, so its count can be short. That limit may run through a band here, so the marks and centres of N 2p may depend on it.", "The remaining notes are on the crystal's structure and ground state.", "Its volume ends 6% smaller than in the measured structure from which it began. The calculation leaves out thermal and zero-point expansion.", "The magnetic order is undecided, since the lowest states are too close to rank with confidence.", "The gap depends on the order: in r²SCAN+rVV10 and on the same k-points, another state, with opposed spins and no net moment, has a gap that is 0.06 eV wider."]}, "run_times": {"this_property": ["Our DFT code, r²SCAN+rVV10 single point with density of states (47 atoms, 75 k-points, 550-point k-mesh for the density of states, spin-polarised): 4.2 min on 16 vCPUs (AMD EPYC)."]}}